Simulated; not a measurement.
{"formula": "Sc3Cu3Ge2Si", "space_group": "P-62m", "property": "orbital make-up of the electronic states", "method": {"name": "r²SCAN, with Löwdin's projections of the states", "program": "our DFT code", "known_error": "In our tests on 61 crystals, our DFT code and VASP agreed within 0.05 eV on a centre and 1 point on a share nine times in ten, but another choice of orbitals often changes a share by 10 to 60% of itself, and typically moves a centre by 0.1 eV, or by 0.3 for an early metal's d and 0.7 for a metal's p."}, "notes": ["Our DFT code projects the states on free atoms' orbitals, made orthogonal by Löwdin's method, and our own script averages over energy, so counts and shares are approximate.", "A shell's centre is the mean energy of the middle 80% of its filled states, over all its element's atoms, and its marks are the means around their 10% and 90% points. Its count includes its share of the bonds, so a formally empty shell has one too.", "Energies are from the Fermi level, and states are counted down to −12 eV, or −17 for Sc 3d, Ge 4s, Ge 4p and Si 3p. A shell may have gaps between its marks, so its centre is a mean and needn't be a level. Weight in a distant band can pull a mark far out, and the centre too.", "Densities of states are of both spins, and are converged to about 5%, except beside narrow peaks and in dips. Those at the Fermi level are averaged over about 0.1 eV, so beside a steep edge they take in its tail.", "The rest of the states lies in shells that aren't named, such as most elements' outer s, or in no orbital, as between the atoms. Most metals' empty p shells aren't projected on, so their neighbours' counts and shares take in part of that weight.", "The d shell of Sc is wide enough to take in part of the neighbours' states, so its weight in the filled states and at the Fermi level can be too high."], "values": {"filled_shells": {"Sc 3d": {"electrons_per_atom": 1.9, "centre_eV": -2.35, "lower_mark_eV": -6.6, "upper_mark_eV": -0.6}, "Cu 3d": {"electrons_per_atom": 9.7, "centre_eV": -3.53, "lower_mark_eV": -4.5, "upper_mark_eV": -2.4}, "Ge 4s": {"electrons_per_atom": 1.4, "centre_eV": -9.21, "lower_mark_eV": -10.3, "upper_mark_eV": -5.6}, "Ge 4p": {"electrons_per_atom": 3.5, "centre_eV": -2.99, "lower_mark_eV": -5.2, "upper_mark_eV": -1.1}, "Si 3p": {"electrons_per_atom": 3.6, "centre_eV": -3.33, "lower_mark_eV": -5.9, "upper_mark_eV": -0.9}}, "states_at_the_fermi_level_per_eV_per_atom": 0.15, "mean_states_per_eV_per_atom_in_ranges_from_the_fermi_level": {"−1.5 to 0 eV": 0.4, "−0.3 to 0 eV": 0.14, "0 to 0.3 eV": 0.17, "0 to 1.5 eV": 0.57}, "shares_at_the_fermi_level_percent": {"Sc 3d": 67, "Si 3p": 10, "Ge 4p": 8, "Cu 3d": 8, "the rest": 8}, "states_at_the_fermi_level_per_eV_per_atom_of_its_element": {"Sc 3d": 0.31, "Cu 3d": 0.035, "Ge 4s": 0.003, "Ge 4p": 0.053, "Si 3p": 0.13}}, "structure": {"cell": {"a": 6.47, "c": 3.931}, "sites": [["Sc", "3f", 0.4272, 0, 0], ["Cu", "3g", 0.7644, 0, 0.5], ["Ge", "2d", "1/3", "2/3", 0.5], ["Si", "1a", 0, 0, 0]], "relaxed_in": "r²SCAN", "starting_structure": "a calculated one from the Open Quantum Materials Database"}, "ground_state": {"method": "r²SCAN", "program": "our DFT code", "energy_above_hull_meV_per_atom": 0, "magnetic_order": "none"}, "notes_on_the_results": {"notes": ["Within 1.5 eV of the Fermi level the density of states, per eV and atom and averaged over about 0.1 eV, is highest (0.99) at +1.25 eV. It stays above half of that from +0.63 to +1.48 eV. Within 1.5 eV of the Fermi level it is lowest (0.13) at −0.15 eV."]}, "run_times": {"this_property": ["Our DFT code, r²SCAN single point with density of states (9 atoms, 441 k-points, 2,448-point k-mesh for the density of states): 25 s on 16 vCPUs (AMD EPYC)."]}}